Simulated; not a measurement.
{"formula": "SrCuF5", "space_group": "C2/c", "property": "dielectric response", "method": {"name": "r²SCAN finite displacements for the vibrations and the Born charges, by forces and Berry phases, and HSE06 perturbation theory for the electronic permittivity, at 0 K, in its magnetic order", "program": "dft", "known_error": "In our tests of this method on magnetic insulators in which HSE06 gave a value, most of them with a U, the electronic permittivity was typically 5% from the measured one (12 crystals, whose mean errors reached 10%), and the static one typically 7% (15, many measured at room temperature, whose mean errors reached 21%)."}, "notes": ["Perturbation theory here doesn't take r²SCAN with spin, so the electronic permittivity is HSE06's, on the same structure.", "The indices and the reflectance, at normal incidence, hold well below the gap and above the vibrations, and the polarisability is by Clausius and Mossotti's relation. A single permittivity is a mean over directions, and the single index and the reflectance follow from the mean electronic permittivity. The principal indices are listed lowest first, and the birefringence is their spread.", "Tensors have x along a and y in the plane of a and b, and a Born tensor is that of the atom at its site's listed position, with a row for each direction of the field. An element's sites are numbered in the structure's order.", "The listed frequencies are harmonic, at Γ and transverse, with each degenerate set given once. Stability away from Γ wasn't calculated.", "The remaining notes are on the crystal's structure and ground state.", "r²SCAN can choose the wrong magnetic order, or give one to a crystal that really has none."], "caution": "Some of these results are doubtful; see the notes after them.", "structure": {"cell": {"a": 9.237, "b": 6.624, "c": 7.688, "beta": 114.76}, "sites": [["Sr", "4e", 0, 0.4523, 0.25], ["Cu", "4a", 0, 0, 0], ["F", "4e", 0, 0.0559, 0.25], ["F", "8f", 0.0195, 0.2809, -0.0226], ["F", "8f", 0.2183, 0.0291, 0.6127]], "relaxed_in": "r²SCAN", "starting_structure": "a calculated one from the Alexandria database"}, "values": {"static_permittivity": 6.33, "electronic_permittivity": 2.6, "ionic_permittivity": 3.73, "refractive_index": 1.61, "principal_refractive_indices": [1.56, 1.607, 1.672], "birefringence": 0.111, "reflectance_below_the_gap": 0.055, "electronic_polarisability_Å3_per_formula_unit": 8.88, "static_permittivity_tensor": [[5.63, 0, -0.9], [0, 6.09, 0], [-0.9, 0, 7.28]], "electronic_permittivity_tensor": [[2.62, 0, -0.08], [0, 2.43, 0], [-0.08, 0, 2.76]], "born_charges_e": [{"site": "Sr", "mean": 2.69, "tensor": [[2.82, 0, 0.17], [0, 2.8, 0], [0.21, 0, 2.47]]}, {"site": "Cu", "mean": 2.81, "tensor": [[2.58, -0.28, -0.45], [-0.02, 2.5, 0.06], [-0.47, 0.49, 3.35]]}, {"site": "F1", "mean": -1.19, "tensor": [[-0.7, 0, 0.91], [0, -0.63, 0], [0.92, 0, -2.25]]}, {"site": "F2", "mean": -1.09, "tensor": [[-0.6, -0.11, 0.19], [-0.06, -1.78, 0.08], [0.19, 0.09, -0.9]]}, {"site": "F3", "mean": -1.06, "tensor": [[-1.75, -0.14, -0.51], [-0.1, -0.56, -0.04], [-0.52, -0.02, -0.88]]}], "infrared_active_frequencies_cm-1": [107, 120, 132, 155, 167, 178, 199, 211, 219, 255, 258, 265, 285, 296, 298, 357, 413, 481, 482, 559, 580], "permittivity_that_each_adds": [0.53, 0.04, 0.23, 0.41, 0.2, 0.57, 0.01, 0.15, 0.08, 0.0, 0.0, 0.01, 0.0, 0.0, 0.64, 0.02, 0.31, 0.01, 0.26, 0.25, 0.0], "other_optical_frequencies_cm-1": [7, 45, 48, 112, 139, 147, 186, 200, 238, 246, 255, 274, 309, 394, 429, 433, 531, 544], "highest_polar_longitudinal_frequency_cm-1": 639}, "ground_state": {"method": "r²SCAN", "program": "dft", "energy_above_hull_meV_per_atom": 12, "magnetic_order": "antiferromagnetic"}, "notes_on_the_results": {"notes": ["Of the 3.73 that the ions add to the mean permittivity, 0.64 comes from the vibration at 298 cm⁻¹ (kinetic energy 72% F, 17% Cu and 11% Sr), 0.57 from that at 178 cm⁻¹ (56% Sr and 37% F) and 0.53 from that at 107 cm⁻¹ (46% F, 42% Sr and 12% Cu). The polar vibrations' mean frequency, weighted by what each adds and taken over inverse squares, is 175 cm⁻¹.", "The lowest optical vibration's kinetic energy is 99% F, and the highest one's 71% F and 29% Cu.", "The lowest frequency is too near zero to tell whether the crystal would distort, since for such a vibration a real one under 20 cm⁻¹ can't be told from an imaginary one.", "Where the gap without exact exchange is narrow or closed, as it is here, HSE06's electronic permittivity can be far off.", "Whether it has a gap depends on its magnetic state, since it is a metal in at least one other that was tried.", "The structure's symmetry forbids piezoelectricity.", "For comparison, the crystal was relaxed again and calculated wholly in PBEsol, with a U of 7 eV on Cu. Its volume there is the same. Its gap on the k-mesh is then 1.20 eV. That gives a mean electronic permittivity of 3.52 and a static one of 7.66, with the lowest vibration at 16 cm⁻¹. That relaxation, and any run in PBEsol with phonons or Berry phases, count in this record's times, but not in its values.", "The remaining notes are on the crystal's structure and ground state.", "The crystal's relaxation moved far from the starting structure.", "Against the structure on which the magnetic orders were first compared, the lowest one's relaxation strains the crystal by up to 19.6% and shifts atoms by up to 0.75 Å.", "Without a U, the gap in r²SCAN of a compound with moments on an open d shell can be several times too narrow."]}, "run_times": {"this_property": ["r²SCAN finite-difference Γ-point phonons with their ground state (28 atoms, 60 k-points, spin-polarised): 14 min on 16 vCPUs (Intel Xeon).", "r²SCAN single point with Berry-phase polarisation, 22 runs (28 atoms, 120 k-points, spin-polarised): 37 s to 3.3 min each on 16 vCPUs (Intel Xeon), summing to 45 min.", "HSE06 single point (28 atoms, 24 k-points, spin-polarised): 83 s on 16 vCPUs (Intel Xeon).", "HSE06 DFPT permittivity and Born charges with their ground state (28 atoms, 24 k-points, further k-points of its own for the field's response, spin-polarised): 17 min on 32 vCPUs (Intel Xeon).", "PBEsol+U single point (28 atoms, 24 k-points, spin-polarised): 43 s on 4 vCPUs (Intel Xeon).", "PBEsol+U single point (28 atoms, 100 k-points, spin-polarised): 28 s on 16 vCPUs (Intel Xeon).", "PBEsol+U relaxation (28 atoms, 24 k-points, spin-polarised, 5 steps): 28 s on 16 vCPUs (Intel Xeon).", "PBEsol+U single point with band energies, 3 runs (28 atoms, 100 k-points, spin-polarised): from 14 s (bands at 17 k-points) to 35 s (bands at 35 k-points) on 16 vCPUs, summing to 72 s.", "PBEsol+U DFPT Γ-point phonons, permittivity and Born charges with their ground state (28 atoms, 60 k-points, further k-points of its own for the field's response, spin-polarised): 3.7 min on 16 vCPUs (AMD EPYC).", "Together these used 27 vCPU-hours."]}}